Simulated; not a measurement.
{"formula": "Fe2Co3Ga", "space_group": "P-3m1", "property": "relaxed structure and formation energy", "method": {"name": "r²SCAN", "program": "dft", "known_error": "On magnetic metals in our tests, it missed measured formation enthalpies by 0.08 eV per atom and volumes by 2% on average. Its competing phases and elements may have used one too. Put on one zero, their energies agreed within 0.13 meV per atom in nine of ten, but about one magnetic run in fifty ended in another state."}, "notes": ["A learned potential took the relaxation's first steps, and DFT finished it. No distortion of lower symmetry was looked for, except any that an order of spins or orbitals brings, so the crystal may be unstable against one.", "The hull is built from a list of measured and predicted phases of these elements, in the same method. Most of those were relaxed by a learned potential and then loosely by DFT, which in a few left the potential's cell as it was.", "In our tests the cohesive energies of 22 transition metals missed by 0.4 eV per atom on average, and a compound carries its elements' errors in proportion.", "The states at the Fermi level are averaged over about 0.1 eV.", "A label such as Fe1 counts that element's sites, in the structure's order.", "The formation energy is relative to ferromagnetic bcc Fe, ferromagnetic fcc Co (lower in r²SCAN than its usual form) and α-Ga.", "Our list of phases has no other structure of this formula, so none was compared.", "r²SCAN puts the magnetic metals Cr, Fe and Co too low in energy beside many of their compounds, so one that has been made can seem unstable, most of all where that element is among its competing phases. In our tests, the formation energies of CoSb, Co₂P, Zr₂Co, HfCo₂, FeGe, FeSi and Cr₃Si lay about 0.1 to 0.2 eV per atom above measured ones, but those of Pt's alloys with Cr or Fe (CrPt₃, FePt, FePt₃ and Fe₃Pt) lay about as far below.", "r²SCAN can give a metal moments that are too large, or that the real one lacks, and can choose the wrong order."], "values": {"formation_energy_eV_per_atom": -0.25, "energy_above_hull_meV_per_atom": 0, "cohesive_energy_eV_per_atom": 4.64, "band_gap_eV": 0.0, "states_at_fermi_level_per_eV_per_atom": 0.19, "unenhanced_sommerfeld_coefficient_mJ_per_K2_per_mol_of_atoms": 0.46, "density_g_per_cm3": 8.68, "volume_Å3_per_atom": 11.42, "magnetic_order": "ferromagnetic", "kind_of_order_is_decided_in_this_method": true, "net_moment_μB_per_formula_unit": 10.02, "dimensions_of_bonding": 3, "is_polar": false, "nearest_neighbours_Å": {"Fe–Co": 2.42, "Co–Ga": 2.46}, "neighbours": {"Fe1": "8 Co (2 at 2.42 and 6 at 2.44 Å) and 6 Fe at 2.85 Å", "Fe2": "8 Co (6 at 2.46 and 2 at 2.50 Å) and 6 Ga at 2.84 Å", "Fe3": "8 Co (3 at 2.43, 2 at 2.44 and 3 at 2.48 Å), 3 Ga at 2.83 Å and 3 Fe at 2.85 Å", "Co1": "5 Fe (1 at 2.42, 3 at 2.43 and 1 at 2.50 Å), 3 Ga at 2.47 Å and 6 Co (3 at 2.84 and 3 at 2.86 Å)", "Co2": "4 Fe (1 at 2.44 and 3 at 2.46 Å), 4 Ga at 2.46 Å and 6 Co (3 at 2.84 and 3 at 2.86 Å)", "Co3": "7 Fe (4 at 2.44 and 3 at 2.48 Å), 1 Ga at 2.51 Å and 6 Co (3 at 2.79 and 3 at 2.84 Å)", "Ga": "8 Co (4 at 2.46, 3 at 2.47 and 1 at 2.51 Å) and 6 Fe (3 at 2.83 and 3 at 2.84 Å)"}, "lowest_mixture_of_other_formulas": [{"formula": "Fe3Co4Ga", "space_group": "P4/mmm", "share_of_atoms": 0.667, "formation_energy_eV_per_atom": -0.242, "structure_is_from": "Alexandria"}, {"formula": "Co2FeGa", "space_group": "Fm-3m", "share_of_atoms": 0.333, "formation_energy_eV_per_atom": -0.252, "structure_is_from": "the Materials Project"}], "energy_above_that_mixture_meV_per_atom": -5}, "structure": {"cell": {"a": 4.011, "c": 9.839}, "sites": [["Fe", "1a", 0, 0, 0], ["Fe", "1b", 0, 0, 0.5], ["Fe", "2d", "1/3", "2/3", 0.169], ["Co", "2c", 0, 0, 0.2455], ["Co", "2d", "1/3", "2/3", 0.4168], ["Co", "2d", "1/3", "2/3", 0.9212], ["Ga", "2d", "1/3", "2/3", 0.6665]], "relaxed_in": "r²SCAN", "before_relaxation": {"source": "a calculated one from the Alexandria database", "space_group": "P-3m1", "cell": {"a": 4.034, "c": 9.898}, "sites": [["Fe", "1a", 0, 0, 0], ["Fe", "1b", 0, 0, 0.5], ["Fe", "2d", "1/3", "2/3", 0.1662], ["Co", "2c", 0, 0, 0.2458], ["Co", "2d", "1/3", "2/3", 0.4165], ["Co", "2d", "1/3", "2/3", 0.9203], ["Ga", "2d", "1/3", "2/3", 0.6669]]}}, "notes_on_the_results": {"notes": ["The relaxed crystal is itself among the listed phases, one from Alexandria."]}, "run_times": {"relaxation_and_ground_state": ["The learned potential PET-OMat, first guess at the structure, which DFT may not use (12 atoms): 9 s on 4 vCPUs (Intel Xeon).", "r²SCAN single point, 17 runs: from 8 s (12 atoms, 72 k-points, spin-polarised) to 2.5 min (24 atoms, 200 k-points, spin-polarised, light settings) on 4 vCPUs, summing to 13 min.", "r²SCAN single point, 4 runs (spin-polarised): from 12 s (12 atoms, 576 k-points) to 59 s (48 atoms, 144 k-points, light settings) on 16 vCPUs, summing to 2.1 min.", "r²SCAN single point, 2 runs (24 atoms, 200 k-points, spin-polarised, light settings): 3 to 4 s each on one H100 GPU.", "r²SCAN relaxation, 3 runs (12 atoms, 243 k-points, spin-polarised): from 22 s (5 steps) to 48 s (6 steps) on 4 vCPUs, summing to 93 s.", "r²SCAN relaxation (24 atoms, 144 k-points, spin-polarised, 6 steps): 39 s on 16 vCPUs (Intel Xeon 6975P-C).", "r²SCAN single point, with its SCF unconverged, 23 runs (spin-polarised, light settings): from 2.3 min (12 atoms, 400 k-points) to 36 min (24 atoms, 200 k-points) on 4 vCPUs, summing to 3.6 h.", "r²SCAN single point, with its SCF unconverged, 4 runs (24 atoms, 200 k-points, spin-polarised, light settings): 3.8 to 10 min each on 16 vCPUs, summing to 23 min.", "r²SCAN single point, 20 runs (spin-polarised, light settings): from 20 s (12 atoms, 400 k-points) to 5.5 min (24 atoms, 200 k-points) on one H100 GPU, summing to 39 min.", "r²SCAN single point, 5 runs (12 atoms, 400 k-points, spin-polarised, light settings): 45 s to 2.1 min each on 16 vCPUs (AMD EPYC), summing to 6.3 min.", "r²SCAN single point (12 atoms, 400 k-points, spin-polarised, light settings): 70 s on 4 vCPUs (AMD EPYC 9R45).", "r²SCAN single point, 7 runs (24 atoms, 200 k-points, spin-polarised, light settings): 3.4 to 6.5 min each on 32 vCPUs (AMD EPYC), summing to 31 min.", "r²SCAN single point with band energies, 2 runs (12 atoms, 576 k-points, spin-polarised): 29 s (bands at 20 k-points) and 82 s (bands at 206 k-points) on 4 vCPUs (Intel Xeon).", "Together these used 41 vCPU-hours and 40 min of an H100."]}}